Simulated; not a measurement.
{"material": "CrP₂ on AlGaN₂(10-10)", "family": "contacts to nitride semiconductors", "design": {"semiconductor": "AlGaN2", "face": "(10-10)", "contact": "CrP2"}, "name": "CrP₂ on AlGaN₂(10-10)", "semiconductor": "AlGaN2", "semiconductor_face": "(10-10)", "contact": "CrP2", "contact_structure": "relaxed from COD 2107004", "contact_space_group": "C2/m", "spin": "none, so any magnetic order is left out", "terminating_element": null, "segregated_element": null, "method": "Periodic cells of alternating semiconductor and contact, each with two interfaces and its own orientation of the contact, which takes the strain. The learned potential PET-MAD chose each cell's endings and arrangement. Our DFT code then relaxed all but the semiconductor's middle in r²SCAN (PAW, 480 eV). A barrier joins r²SCAN's Fermi level to the bulk's HSE06 band edges through the electrostatic potential in that middle, with spin–orbit coupling in the valence edge. It is the named face's, and the interface energy is the mean of that face's and the opposite one's. The interface energy is against the bulk semiconductor and the strained contact, whose strain energy is the learned potential's, at the chemical potentials given, which are in the middle of any range that is left free, and against the pure element for any added atoms. That with no reservoir has each cell at the potentials that favour it least, of those that the two crystals allow with the difference between the two mixed elements held as given. A relaxation has settled once its forces are under 0.12 eV/Å and the next step promises under 0.03 eV, or once they are under 0.35 eV/Å and two steps have gained under 0.03 eV.", "check_against_measurements": {"summary": "This method failed its comparison with measurements on such contacts. Against published electron barriers of 13 contacts on GaN and AlN, it was 1.16 eV off (root mean square), though studies of n-type and p-type layers differ by more than that among themselves. Within one study, the difference between two contacts was 1.00 eV off, which is worse than the 0.42 eV of predicting none. AlGaN₂, BN, most compounds and interface energies are unchecked. That comparison came before the search was made to favour stoichiometric faces, and a rerun of most of its cases was still worse than predicting none. The calculated gaps of GaN and AlN are 3.15 and 5.61 eV, against a measured 3.43 (Liu et al., MRS Proceedings) and 6.02 (Physical Review B 82, 075208, 2010). So these values are this method's, and aren't known to be a real contact's.", "properties": {}}, "notes": ["with one cell, the barrier is that of the arrangement found, and another search could give a different one", "this face is nonpolar, but the ordered crystal's two sides differ, so the barrier is one side's, and is rough, as the potential's slope in the semiconductor's middle is followed in a straight line to the face", "every interface is clean and at 0 K; the search lets the outer 3 to 4 Å of each crystal mix, which for a reactive metal can take up most or all of the contact, as that may be only 11 Å thick", "the search is short and can miss the lowest arrangement, and the barriers have no image lowering or band bending", "the k-mesh is shifted to leave out the zone's centre, so states at a band's very edge aren't sampled; a negative barrier means that the Fermi level lies in the band, and its size is rough", "VASP supplied the band edges' small steps from the k-mesh to the true extrema, and the spin–orbit shift", "the two mixed elements' chemical potentials differ as the energies of formation of AlN and GaN do, or as nearly as the contact allows", "in choosing the cells, any more or less N than a stoichiometric face has was priced at whichever end of the semiconductor's range of chemical potentials favours it least", "AlGaN₂ is an ordered crystal, which stands for the alloy with equal parts"], "electron_barrier_eV": 1.63, "hole_barrier_eV": 2.56, "hse06_band_gap_eV": 4.18, "interface_energy_J_per_m2": 2.27, "interface_energy_with_no_reservoir_J_per_m2": 2.31, "values_are": "means over the cells", "cells_without_a_result": 0, "barrier_standard_error_eV": 0.27, "barrier_standard_error_is": "from the 0.27 eV by which such a contact's cells usually scatter", "chemical_potentials_against_the_elements_eV": {"Al": -2.6, "Ga": -0.65, "N": -0.65, "Cr": -0.66, "P": -0.33}, "cells": [{"contact_face": "(001)", "contact_strains_percent": [6.7, -1.7], "area_angstrom2": 64.1, "formula": "Al36Cr25Ga40N76P51", "electron_barrier_eV": 1.63, "hole_barrier_eV": 2.56, "interface_energy_J_per_m2": 2.27, "rough_electron_barrier_at_the_opposite_face_eV": 1.73, "k_mesh": [4, 4, 1], "largest_force_eV_per_angstrom": 0.066, "relaxation_settled": true, "thickest_mixed_layer_angstrom": 0.0, "contact_atoms": 76, "contact_atoms_over_3.6_angstrom_from_the_semiconductors": 52, "structure_from_the_learned_potential": {"lattice_angstrom": [[3.145, 5.098, 0.0], [-9.436, 5.098, 0.0], [-1.064, 3.513, 42.265]], "species": ["P", "P", "P", "P", "P", "Cr", "Cr", "Cr", "Cr", "Cr", "P", "P", "P", "P", "P", "N", "Ga", "Ga", "Ga", "N", "Ga", "N", "N", "Al", "N", "N", "Al", "N", "N", "Al", "Al", "N", "Ga", "Ga", "N", "N", "N", "Ga", "Ga", "Al", "N", "Al", "N", "Al", "Al", "N", "N", "N", "N", "N", "N", "Ga", "Ga", "Ga", "Ga", "Al", "N", "Al", "N", "Al", "N", "Al", "N", "Ga", "N", "Ga", "N", "Ga", "N", "Ga", "N", "Al", "N", "Al", "N", "Al", "N", "Al", "N", "Ga", "N", "Ga", "N", "Ga", "N", "Ga", "N", "Al", "N", "Al", "N", "Al", "N", "Al", "N", "Ga", "N", "Ga", "N", "Ga", "N", "Ga", "N", "Al", "N", "Al", "N", "Al", "N", "Al", "N", "Ga", "N", "Ga", "N", "Ga", "N", "Ga", "N", "Al", "N", "Al", "N", "Al", "N", "Al", "N", "Ga", "N", "Ga", "N", "Ga", "N", "Ga", "N", "Al", "Al", "Al", "Al", "N", "N", "N", "N", "N", "N", "Ga", "Ga", "N", "Ga", "N", "Ga", "Al", "Al", "N", "Al", "N", "N", "Al", "N", "N", "Ga", "N", "N", "N", "Ga", "Ga", "Ga", "P", "P", "P", "P", "P", "P", "Cr", "Cr", "Cr", "Cr", "Cr", "P", "P", "P", "P", "P", "P", "P", "P", "P", "P", "Cr", "Cr", "Cr", "Cr", "Cr", "P", "P", "P", "P", "P", "P", "P", "P", "P", "P", "Cr", "Cr", "Cr", "Cr", "Cr", "P", "P", "P", "P", "P", "P", "P", "P", "P", "P", "Cr", "Cr", "Cr", "Cr", "Cr", "P", "P", "P", "P", "P"], "cartesian_positions_angstrom": [[-2.852, 7.57, -16.763], [-6.575, 5.514, -16.745], [-7.23, 8.631, -16.66], [-2.26, 4.577, -16.669], [-1.502, 1.529, -16.56], [-5.14, 7.233, -16.295], [-0.8, 6.342, -16.256], [-4.606, 4.271, -16.238], [-8.807, 5.187, -16.169], [-0.169, 3.411, -16.049], [-4.338, 2.782, -14.555], [-0.139, 5.106, -14.531], [-4.957, 8.436, -14.422], [-4.859, 5.566, -14.282], [-7.992, 5.458, -14.017], [-6.393, 5.682, -13.316], [-3.09, 7.597, -13.211], [0.006, 2.599, -13.203], [-6.862, 7.98, -13.17], [-3.684, 5.75, -13.151], [-2.564, 2.511, -13.141], [0.191, 5.615, -13.066], [0.28, 0.648, -12.949], [-3.223, 5.078, -11.414], [-3.135, 8.313, -11.425], [-3.091, 3.196, -11.39], [-6.299, 5.109, -11.363], [-6.335, 8.322, -11.325], [0.006, 3.207, -11.311], [0.025, 5.07, -11.291], [-6.265, 10.208, -11.231], [-1.612, 5.674, -10.522], [-1.554, 7.633, -10.503], [-4.725, 7.634, -10.493], [-4.746, 5.67, -10.454], [1.577, 5.691, -10.399], [-7.821, 5.668, -10.389], [-1.559, 2.555, -10.39], [-7.87, 7.63, -10.385], [-1.588, 5.119, -8.647], [-4.716, 3.2, -8.676], [-4.726, 5.099, -8.631], [-4.717, 8.292, -8.66], [-7.846, 5.087, -8.587], [1.572, 5.104, -8.586], [-1.57, 3.228, -8.604], [1.57, 3.212, -8.592], [-3.152, 5.677, -7.735], [-0.016, 5.688, -7.728], [0.006, 0.58, -7.707], [-6.28, 5.67, -7.704], [-3.143, 7.639, -7.738], [-3.155, 2.554, -7.72], [-6.28, 7.635, -7.713], [-0.002, 2.547, -7.693], [-3.145, 5.11, -5.904], [-3.149, 3.214, -5.909], [-0.005, 5.111, -5.899], [-0.001, 3.218, -5.894], [-6.287, 5.101, -5.89], [-3.145, 8.302, -5.919], [0.002, 0.006, -5.889], [-6.287, 8.307, -5.906], [-4.718, 2.55, -4.994], [-1.573, 5.681, -4.994], [-1.573, 2.55, -4.994], [1.573, 5.681, -4.994], [-4.718, 7.647, -4.994], [-4.718, 5.681, -4.994], [1.573, 2.55, -4.994], [-7.864, 5.681, -4.994], [-1.573, 5.109, -3.178], [-1.573, 3.217, -3.178], [1.573, 5.109, -3.178], [1.573, 3.217, -3.178], [-4.718, 5.109, -3.178], [-4.718, 3.217, -3.178], [-7.864, 5.109, -3.178], [-4.718, 8.314, -3.178], [-3.145, 2.55, -2.27], [0.0, 5.681, -2.27], [0.0, 2.55, -2.27], [0.0, 0.584, -2.27], [-3.145, 7.647, -2.27], [-3.145, 5.681, -2.27], [-6.291, 7.647, -2.27], [-6.291, 5.681, -2.27], [0.0, 5.109, -0.454], [0.0, 3.217, -0.454], [0.0, 0.012, -0.454], [-6.291, 8.314, -0.454], [-3.145, 5.109, -0.454], [-3.145, 3.217, -0.454], [-6.291, 5.109, -0.454], [-3.145, 8.314, -0.454], [-1.573, 2.55, 0.454], [1.573, 5.681, 0.454], [1.573, 2.55, 0.454], [-7.864, 5.681, 0.454], [-4.718, 2.55, 0.454], [-1.573, 5.681, 0.454], [-4.718, 7.647, 0.454], [-4.718, 5.681, 0.454], [1.573, 5.109, 2.27], [1.573, 3.217, 2.27], [-7.864, 5.109, 2.27], [-4.718, 8.314, 2.27], [-1.573, 5.109, 2.27], [-1.573, 3.217, 2.27], [-4.718, 5.109, 2.27], [-4.718, 3.217, 2.27], [0.0, 2.55, 3.178], [0.0, 0.584, 3.178], [-6.291, 7.647, 3.178], [-6.291, 5.681, 3.178], [-3.145, 2.55, 3.178], [0.0, 5.681, 3.178], [-3.145, 7.647, 3.178], [-3.145, 5.681, 3.178], [0.0, 0.012, 4.994], [-6.291, 8.314, 4.994], [-6.291, 5.109, 4.994], [-3.145, 8.314, 4.994], [0.0, 5.109, 4.994], [0.0, 3.217, 4.994], [-3.145, 5.109, 4.994], [-3.145, 3.217, 4.994], [1.569, 2.55, 5.896], [-7.862, 5.682, 5.916], [-4.72, 7.654, 5.894], [-4.725, 5.69, 5.904], [-1.568, 2.552, 5.897], [1.576, 5.686, 5.902], [-4.715, 2.55, 5.887], [-1.572, 5.685, 5.904], [-4.734, 5.112, 7.698], [1.584, 5.106, 7.7], [-1.56, 5.103, 7.703], [-7.874, 5.113, 7.725], [-4.705, 3.218, 7.715], [1.56, 3.211, 7.724], [-1.561, 3.214, 7.729], [-4.722, 8.314, 7.735], [-3.161, 5.697, 8.585], [0.021, 5.672, 8.611], [-3.13, 7.657, 8.59], [-6.312, 7.651, 8.609], [-0.003, 0.583, 8.643], [-3.127, 2.53, 8.608], [-6.3, 5.684, 8.664], [-0.002, 2.546, 8.658], [-3.178, 5.055, 10.324], [0.104, 5.086, 10.41], [-6.324, 8.326, 10.44], [3.08, 5.133, 10.46], [-3.097, 8.339, 10.444], [-3.126, 3.206, 10.429], [-6.326, 5.124, 10.469], [0.01, 3.206, 10.503], [-1.582, 5.658, 11.096], [-4.715, 7.743, 11.249], [-4.704, 5.718, 11.313], [1.587, 5.702, 11.404], [-7.932, 5.695, 11.374], [-1.536, 7.669, 11.337], [1.584, 2.63, 11.46], [-1.571, 2.54, 11.504], [-1.564, 5.282, 12.728], [-4.681, 5.582, 13.055], [-8.197, 5.643, 13.142], [-3.576, 2.049, 13.446], [-4.689, 7.989, 13.508], [0.618, 3.632, 13.615], [1.885, 5.511, 13.85], [-1.747, 3.465, 14.022], [-6.934, 7.492, 14.069], [-2.695, 6.639, 14.108], [-6.396, 4.543, 14.147], [-6.607, 9.245, 15.534], [-0.886, 2.013, 15.538], [-1.588, 5.176, 15.606], [-5.32, 3.178, 15.633], [-5.98, 6.144, 15.691], [0.609, 5.389, 15.911], [-3.134, 3.344, 15.983], [1.254, 2.257, 15.997], [-7.603, 4.372, 16.058], [-3.816, 6.384, 16.07], [-3.422, 8.051, 17.655], [-7.212, 6.003, 17.664], [-2.15, 1.912, 17.574], [1.58, 3.979, 17.557], [-2.773, 4.981, 17.63], [-5.718, 7.718, 18.311], [-0.074, 0.582, 18.282], [-1.293, 6.693, 18.295], [-0.689, 3.638, 18.256], [-5.067, 4.65, 18.322], [-7.446, 4.418, 19.422], [1.337, 2.404, 19.386], [-3.017, 3.386, 19.42], [0.731, 5.442, 19.383], [-3.648, 6.451, 19.43], [-6.606, 9.195, 20.078], [-0.945, 2.066, 20.085], [-5.312, 3.068, 20.101], [-1.553, 5.116, 20.099], [-5.946, 6.124, 20.092], [-4.94, 4.724, 21.699], [-5.579, 7.781, 21.674], [-0.56, 3.716, 21.708], [0.065, 0.654, 21.684], [-1.178, 6.768, 21.711], [1.601, 3.941, 22.085], [-2.171, 1.899, 22.106], [-3.41, 8.009, 22.093], [-2.78, 4.953, 22.128], [-7.199, 5.965, 22.068], [-6.192, 4.567, 23.658], [-6.811, 7.617, 23.639], [-1.789, 3.542, 23.717], [1.972, 5.591, 23.681], [-2.403, 6.62, 23.707], [-5.313, 9.349, 24.32], [0.326, 2.227, 24.341], [-4.063, 3.233, 24.398], [-0.314, 5.307, 24.477], [-4.702, 6.33, 24.318]]}, "structure_relaxed_in_r2scan": {"lattice_angstrom": [[3.145, 5.098, 0.0], [-9.436, 5.098, 0.0], [-1.151, 3.539, 42.226]], "species": ["P", "P", "P", "P", "P", "Cr", "Cr", "Cr", "Cr", "Cr", "P", "P", "P", "P", "P", "N", "Ga", "Ga", "Ga", "N", "Ga", "N", "N", "Al", "N", "N", "Al", "N", "N", "Al", "Al", "N", "Ga", "Ga", "N", "N", "N", "Ga", "Ga", "Al", "N", "Al", "N", "Al", "Al", "N", "N", "N", "N", "N", "N", "Ga", "Ga", "Ga", "Ga", "Al", "N", "Al", "N", "Al", "N", "Al", "N", "Ga", "N", "Ga", "N", "Ga", "N", "Ga", "N", "Al", "N", "Al", "N", "Al", "N", "Al", "N", "Ga", "N", "Ga", "N", "Ga", "N", "Ga", "N", "Al", "N", "Al", "N", "Al", "N", "Al", "N", "Ga", "N", "Ga", "N", "Ga", "N", "Ga", "N", "Al", "N", "Al", "N", "Al", "N", "Al", "N", "Ga", "N", "Ga", "N", "Ga", "N", "Ga", "N", "Al", "N", "Al", "N", "Al", "N", "Al", "N", "Ga", "N", "Ga", "N", "Ga", "N", "Ga", "N", "Al", "Al", "Al", "Al", "N", "N", "N", "N", "N", "N", "Ga", "Ga", "N", "Ga", "N", "Ga", "Al", "Al", "N", "Al", "N", "N", "Al", "N", "N", "Ga", "N", "N", "N", "Ga", "Ga", "Ga", "P", "P", "P", "P", "P", "P", "Cr", "Cr", "Cr", "Cr", "Cr", "P", "P", "P", "P", "P", "P", "P", "P", "P", "P", "Cr", "Cr", "Cr", "Cr", "Cr", "P", "P", "P", "P", "P", "P", "P", "P", "P", "P", "Cr", "Cr", "Cr", "Cr", "Cr", "P", "P", "P", "P", "P", "P", "P", "P", "P", "P", "Cr", "Cr", "Cr", "Cr", "Cr", "P", "P", "P", "P", "P"], "cartesian_positions_angstrom": [[-2.748, 7.546, -16.702], [-6.466, 5.438, -16.726], [-7.118, 8.567, -16.626], [-2.125, 4.529, -16.643], [-1.334, 1.492, -16.515], [-5.03, 7.179, -16.282], [-0.679, 6.329, -16.268], [-4.502, 4.26, -16.237], [-8.662, 5.127, -16.231], [-0.053, 3.42, -16.048], [-4.349, 2.731, -14.577], [-0.042, 5.126, -14.52], [-4.976, 8.395, -14.407], [-4.843, 5.584, -14.311], [-8.01, 5.459, -14.074], [-6.406, 5.68, -13.359], [-3.106, 7.596, -13.216], [0.019, 2.635, -13.204], [-6.852, 7.961, -13.164], [-3.702, 5.748, -13.136], [-2.595, 2.544, -13.117], [0.224, 5.659, -13.038], [0.306, 0.679, -12.96], [-3.23, 5.094, -11.412], [-3.128, 8.325, -11.424], [-3.099, 3.218, -11.351], [-6.302, 5.122, -11.396], [-6.33, 8.333, -11.312], [0.003, 3.216, -11.282], [0.03, 5.079, -11.288], [-6.261, 10.222, -11.258], [-1.611, 5.688, -10.51], [-1.557, 7.644, -10.497], [-4.722, 7.646, -10.497], [-4.756, 5.686, -10.447], [1.586, 5.702, -10.39], [-7.817, 5.679, -10.39], [-1.56, 2.562, -10.386], [-7.868, 7.638, -10.385], [-1.59, 5.123, -8.65], [-4.72, 3.207, -8.662], [-4.731, 5.107, -8.637], [-4.715, 8.298, -8.653], [-7.845, 5.095, -8.599], [1.576, 5.109, -8.592], [-1.57, 3.232, -8.588], [1.573, 3.216, -8.581], [-3.155, 5.683, -7.731], [-0.015, 5.692, -7.725], [0.009, 0.586, -7.703], [-6.281, 5.677, -7.699], [-3.144, 7.644, -7.737], [-3.156, 2.558, -7.72], [-6.277, 7.639, -7.714], [-0.0, 2.55, -7.693], [-3.147, 5.11, -5.908], [-3.149, 3.214, -5.902], [-0.006, 5.112, -5.904], [-0.0, 3.218, -5.886], [-6.288, 5.102, -5.894], [-3.145, 8.304, -5.911], [0.002, 0.007, -5.894], [-6.287, 8.309, -5.899], [-4.718, 2.55, -4.994], [-1.573, 5.681, -4.994], [-1.573, 2.55, -4.994], [1.573, 5.681, -4.994], [-4.718, 7.647, -4.994], [-4.718, 5.681, -4.994], [1.573, 2.55, -4.994], [-7.864, 5.681, -4.994], [-1.573, 5.109, -3.178], [-1.573, 3.217, -3.178], [1.573, 5.109, -3.178], [1.573, 3.217, -3.178], [-4.718, 5.109, -3.178], [-4.718, 3.217, -3.178], [-7.864, 5.109, -3.178], [-4.718, 8.314, -3.178], [-3.145, 2.55, -2.27], [0.0, 5.681, -2.27], [0.0, 2.55, -2.27], [0.0, 0.584, -2.27], [-3.145, 7.647, -2.27], [-3.145, 5.681, -2.27], [-6.291, 7.647, -2.27], [-6.291, 5.681, -2.27], [0.0, 5.109, -0.454], [0.0, 3.217, -0.454], [0.0, 0.012, -0.454], [-6.291, 8.314, -0.454], [-3.145, 5.109, -0.454], [-3.145, 3.217, -0.454], [-6.291, 5.109, -0.454], [-3.145, 8.314, -0.454], [-1.573, 2.55, 0.454], [1.573, 5.681, 0.454], [1.573, 2.55, 0.454], [-7.864, 5.681, 0.454], [-4.718, 2.55, 0.454], [-1.573, 5.681, 0.454], [-4.718, 7.647, 0.454], [-4.718, 5.681, 0.454], [1.573, 5.109, 2.27], [1.573, 3.217, 2.27], [-7.864, 5.109, 2.27], [-4.718, 8.314, 2.27], [-1.573, 5.109, 2.27], [-1.573, 3.217, 2.27], [-4.718, 5.109, 2.27], [-4.718, 3.217, 2.27], [0.0, 2.55, 3.178], [0.0, 0.584, 3.178], [-6.291, 7.647, 3.178], [-6.291, 5.681, 3.178], [-3.145, 2.55, 3.178], [0.0, 5.681, 3.178], [-3.145, 7.647, 3.178], [-3.145, 5.681, 3.178], [0.0, 0.012, 4.994], [-6.291, 8.314, 4.994], [-6.291, 5.109, 4.994], [-3.145, 8.314, 4.994], [0.0, 5.109, 4.994], [0.0, 3.217, 4.994], [-3.145, 5.109, 4.994], [-3.145, 3.217, 4.994], [1.57, 2.55, 5.9], [-7.859, 5.685, 5.904], [-4.719, 7.653, 5.903], [-4.726, 5.69, 5.9], [-1.576, 2.555, 5.909], [1.578, 5.691, 5.886], [-4.716, 2.552, 5.902], [-1.576, 5.687, 5.891], [-4.739, 5.115, 7.708], [1.586, 5.119, 7.692], [-1.575, 5.108, 7.698], [-7.862, 5.116, 7.722], [-4.723, 3.221, 7.719], [1.559, 3.222, 7.712], [-1.593, 3.216, 7.734], [-4.721, 8.317, 7.728], [-3.166, 5.694, 8.585], [0.01, 5.692, 8.557], [-3.138, 7.658, 8.625], [-6.313, 7.667, 8.618], [0.014, 0.594, 8.609], [-3.164, 2.544, 8.662], [-6.299, 5.702, 8.665], [-0.015, 2.552, 8.639], [-3.172, 5.054, 10.346], [0.093, 5.108, 10.349], [-6.323, 8.356, 10.432], [3.107, 5.164, 10.447], [-3.141, 8.362, 10.436], [-3.215, 3.2, 10.499], [-6.315, 5.141, 10.491], [-0.031, 3.225, 10.444], [-1.565, 5.676, 11.06], [-4.734, 7.741, 11.271], [-4.679, 5.734, 11.318], [1.583, 5.715, 11.272], [-7.904, 5.761, 11.396], [-1.647, 7.714, 11.524], [1.538, 2.702, 11.415], [-1.608, 2.53, 11.485], [-1.408, 5.286, 12.695], [-4.532, 5.518, 13.081], [-8.125, 5.618, 13.198], [-3.237, 1.697, 13.603], [-4.611, 7.938, 13.543], [0.711, 3.519, 13.613], [1.975, 5.435, 13.958], [-1.639, 3.396, 13.998], [-6.848, 7.43, 14.111], [-2.535, 6.591, 14.094], [-6.276, 4.481, 14.13], [-6.531, 9.186, 15.605], [-0.79, 1.959, 15.585], [-1.49, 5.09, 15.598], [-5.221, 3.117, 15.664], [-5.894, 6.086, 15.722], [0.708, 5.32, 15.944], [-3.03, 3.285, 15.964], [1.353, 2.219, 16.018], [-7.497, 4.308, 16.06], [-3.722, 6.317, 16.052], [-3.341, 7.99, 17.655], [-7.135, 5.958, 17.685], [-2.06, 1.858, 17.59], [1.666, 3.915, 17.618], [-2.685, 4.918, 17.631], [-5.66, 7.672, 18.32], [-0.028, 0.556, 18.282], [-1.24, 6.637, 18.29], [-0.647, 3.602, 18.247], [-5.014, 4.6, 18.314], [-7.37, 4.369, 19.436], [1.407, 2.349, 19.414], [-2.958, 3.36, 19.464], [0.781, 5.416, 19.411], [-3.577, 6.406, 19.453], [-6.552, 9.155, 20.085], [-0.916, 2.041, 20.099], [-5.264, 3.03, 20.117], [-1.528, 5.092, 20.128], [-5.889, 6.088, 20.109], [-4.917, 4.694, 21.718], [-5.562, 7.753, 21.69], [-0.551, 3.694, 21.736], [0.078, 0.625, 21.695], [-1.166, 6.747, 21.746], [1.636, 3.912, 22.081], [-2.14, 1.874, 22.108], [-3.376, 7.984, 22.09], [-2.747, 4.935, 22.155], [-7.165, 5.933, 22.063], [-6.181, 4.534, 23.679], [-6.794, 7.579, 23.646], [-1.771, 3.499, 23.744], [1.994, 5.561, 23.679], [-2.396, 6.627, 23.732], [-5.344, 9.356, 24.244], [0.315, 2.202, 24.258], [-4.062, 3.216, 24.35], [-0.35, 5.334, 24.453], [-4.729, 6.346, 24.271]]}}], "run_times": ["structure search with the learned potential PET-MAD, 3 runs (161 to 228 atoms): 713 to 1,301 s each on 16 vCPUs (AMD EPYC).", "r²SCAN relaxation in our DFT code (228 atoms): 458 s on 16 vCPUs (AMD EPYC).", "r²SCAN single point in our DFT code (228 atoms): 2,057 s on 16 vCPUs (AMD EPYC)."]}